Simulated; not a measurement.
{"reaction": "Hf(MeCp)(NH2)3 → Hf(MeCp)(NH2)2 + NH2", "what": "Loss of NH2 from triamido(methylcyclopentadienyl)hafnium as a radical, in the gas", "ligands": {"MeCp": "methylcyclopentadienyl", "NH2": "amido"}, "about": "Each species is calculated as one uncharged molecule in vacuum, in its lowest form found, whatever its form in a real solid, liquid or vapour. Molecules are chosen to fill series, and some have never been made.", "series": ["Loss of NH2 from M(MeCp)(NH2)3 as a radical, in the gas", "Loss of X from Hf(MeCp)X3 as a radical, in the gas", "Loss of NH2 from Hf(NH2)3Z as a radical, in the gas"], "method": {"program": "The DFT code, in Gaussian basis sets, with all electrons and scalar relativity (X2C).", "structures": "Shapes, conformers and spins were searched with the learned potential OrbMol-v2. The lowest few of each spin were then relaxed in PBE0-D3(BJ), which also gave the harmonic vibrations. That used x2c-TZVPPall on C and H, and the energies' basis on other atoms.", "energies": "Single points on those structures, each with a search for lower electronic states, in x2c-TZVPPall (quadruple zeta from K on) with added diffuse functions, and with no counterpoise correction. Open shells are unrestricted, and so is a singlet where that lowers it. Each species has the spin that is lowest in ωB97M-V, which is the main method. ωB97M(2) is a double hybrid. Its second-order term can fail badly for a partly filled d shell, above all in the first row.", "CCSD(T)": "On restricted Hartree–Fock orbitals, in x2c-TZVPPall, plus MP2's change on going to x2c-QZVPPall with added diffuse functions. Hf to Hg instead have cc-pwCVTZ-PP and cc-pwCVQZ-PP, with core potentials. The valence is correlated, with any shells just under it, and the rest is frozen. It isn't extrapolated to a complete basis.", "thermal_terms": "An ideal gas at 1 bar, of rigid rotors with PBE0-D3(BJ)'s unscaled harmonic vibrations. The entropy of modes under about 100 cm⁻¹ is damped by Grimme's formula. Only one conformer counts, so entropies and free energies of floppy molecules are rough. All the methods share these terms, and the spin–orbit shift.", "charges_and_bond_orders": "Intrinsic charges and spin populations come from the DFT code's own form of intrinsic atomic orbitals, and bond orders are Wiberg–Mayer indices in similar orbitals.", "spin_orbit_coupling": "Its shift is that of self-consistent two-component PBE0, in a triple-zeta basis with spin–orbit core potentials on heavy atoms. A light degenerate radical has its first-order lowering instead, and a free F, Cl or Br atom has its hydride's shift plus that lowering (an atom's from the DFT code's built-in PBE atom)."}, "check_against_measurements": "This reaction counts as unchecked, as the check had too few cases like it. On 30 measured transition metals' bond enthalpies (nearly all to F, Cl or methyl, and none of them to Zr or Hf), ωB97M-V is off by a mean of 18 kJ/mol (4.8%), and passes the marks that were set beforehand.", "check_of_the_search": "Of 139 random reactions that were searched again, with 2.5 times the effort and other random starts, 0 of 263 species and 2 of 32 saddles came out over 4 kJ/mol lower. The largest fall in a barrier was 41 kJ/mol (13%). The reaction enthalpies moved by a mean of 0.1 kJ/mol (0.04%). That leaves out 1 whose repeat hadn't ended.", "products_less_reactants": {"enthalpy_at_298_K_kJ_per_mol": {"ωB97M-V": 428.3, "PBE0-D3(BJ)": 410.0, "r²SCAN-D4": 406.1, "ωB97M(2)": 429.8, "CCSD(T)": 425.7}, "agreement": "The 5 values agree on its sign. They span 24 kJ/mol, or 6% of ωB97M-V's.", "its_parts_kJ_per_mol": {"ωB97M-V electronic energy": 442.1, "spin–orbit shift": 0.0, "PBE0-D3(BJ) zero-point energy": -19.3, "heating to 298 K": 5.5}, "PBE0-D3(BJ)_entropy_at_298_K_J_per_mol_K": 175, "ωB97M-V_Gibbs_energy_at_1_bar_kJ_per_mol": {"298 K": 376, "500 K": 342, "700 K": 309}, "D3(BJ)_dispersion's_part_of_PBE0's_value_kJ_per_mol": 9.8}, "the_broken_bond_in_PBE0-D3(BJ)": {"ligand": "NH2", "distances_Å": {"Hf–N": 2.04}, "bond_order": 1.03, "relaxed_force_constant_N_per_m": 301, "ligand's_intrinsic_charge_e": -0.35, "ligand's_Bader_charge_e": -0.62, "electronic_energy_to_part_the_unrelaxed_fragments_kJ_per_mol": 451, "their_relaxation_afterwards_kJ_per_mol": {"the rest": -25, "the ligand": -2}}, "ceilings_on_the_rate": {"method": "A rough ceiling, as no path was searched: the equilibrium constant, times the rate at which the two products would rejoin if every collision of hard spheres 5 Å across did so, and at most kT/h. A barrier to rejoining, a change of spin or the need to line up makes the real rate lower, perhaps by powers of ten. It's the forward rate alone, in the high-pressure limit, so a small molecule at a reactor's pressure can be far slower, and a surface far faster. The rates aren't checked against measurements, and an error of 10 kJ/mol changes one 8-fold at 300 °C. The methods share their entropies, whose error can be tenfold too, and isn't in the spread.", "200 °C": {"log10_of_the_rate_per_s": {"ωB97M-V": -28.3, "PBE0-D3(BJ)": -26.3, "r²SCAN-D4": -25.8, "ωB97M(2)": -28.4, "CCSD(T)": -28.0}, "spread_across_methods_in_powers_of_ten": 2.6, "in_ωB97M-V": {"set_by": "the products' parting", "ΔH_kJ_per_mol": 427, "log10_of_the_prefactor_of_exp(−ΔH/RT)_per_s": 18.9}}, "300 °C": {"log10_of_the_rate_per_s": {"ωB97M-V": -20.1, "PBE0-D3(BJ)": -18.5, "r²SCAN-D4": -18.1, "ωB97M(2)": -20.3, "CCSD(T)": -19.9}, "spread_across_methods_in_powers_of_ten": 2.2, "in_ωB97M-V": {"set_by": "the products' parting", "ΔH_kJ_per_mol": 426, "log10_of_the_prefactor_of_exp(−ΔH/RT)_per_s": 18.7}}, "400 °C": {"log10_of_the_rate_per_s": {"ωB97M-V": -14.4, "PBE0-D3(BJ)": -13.0, "r²SCAN-D4": -12.7, "ωB97M(2)": -14.6, "CCSD(T)": -14.2}, "spread_across_methods_in_powers_of_ten": 1.8, "in_ωB97M-V": {"set_by": "the products' parting", "ΔH_kJ_per_mol": 425, "log10_of_the_prefactor_of_exp(−ΔH/RT)_per_s": 18.6}}}, "species": [{"species": "Hf(MeCp)(NH2)3", "name": "triamido(methylcyclopentadienyl)hafnium", "formula": "C6H13HfN3", "spin": "singlet", "starts_relaxed": {"by the learned potential": 32, "by DFT, until clearly higher": 3}, "in_PBE0-D3(BJ)": {"bonds_to_the_centre": [{"ligand": "MeCp", "count": 1, "binds": "by 5 of its 5 possible donor atoms", "distances_Å": {"Hf–C": [2.47, 2.503, 2.503, 2.564, 2.581]}, "sum_of_those_bonds'_orders": 1.08, "ligand's_intrinsic_charge_e": -0.35}, {"ligand": "NH2", "count": 3, "distances_Å": {"Hf–N": 2.038}, "bond_order": 1.04, "relaxed_force_constant_N_per_m": 304, "ligand's_intrinsic_charge_e": -0.34}], "angles_degrees": {"MeCp–Hf–N": [109, 110, 127], "N–Hf–N": [99, 112]}, "centre's_charge_e": {"intrinsic": 1.4, "Bader": 2.44}, "dipole_moment_D": 0.49, "highest_filled_level_eV": -6.49, "orbital_gap_eV": 6.19, "zero_point_energy_kJ_per_mol": 489.4, "entropy_at_298_K_J_per_mol_K": 485, "strongest_harmonic_infrared_bands_[cm⁻¹,km/mol]": [[437, 102], [467, 182], [597, 218], [813, 100], [1550, 110]], "atoms_Å": "Hf 0.000 0.000 0.000; C -2.408 0.003 -0.683; C -2.105 -1.375 -0.587; C -2.153 -2.365 -1.700; C -1.813 -1.643 0.766; C -1.951 -0.446 1.504; C -2.324 0.577 0.607; H -2.658 0.526 -1.595; H -3.124 -2.867 -1.727; H -2.015 -1.881 -2.668; H -1.387 -3.134 -1.589; H -1.520 -2.602 1.165; H -1.781 -0.330 2.563; H -2.496 1.612 0.854; N 0.755 1.893 -0.039; H 0.776 2.500 -0.846; H 1.046 2.425 0.768; N 1.151 -0.782 1.492; H 2.155 -0.664 1.510; H 0.896 -1.422 2.227; N 0.609 -0.634 -1.840; H 0.143 -1.221 -2.513; H 1.562 -0.495 -2.151"}}, {"species": "Hf(MeCp)(NH2)2", "name": "diamido(methylcyclopentadienyl)hafnium", "formula": "C6H11HfN2", "spin": "doublet", "⟨S²⟩_in_ωB97M-V": 0.752, "starts_relaxed": {"by the learned potential": 32, "by DFT, until clearly higher": 3}, "in_PBE0-D3(BJ)": {"bonds_to_the_centre": [{"ligand": "MeCp", "count": 1, "binds": "by 5 of its 5 possible donor atoms", "distances_Å": {"Hf–C": [2.434, 2.456, 2.462, 2.553, 2.57]}, "sum_of_those_bonds'_orders": 1.23, "ligand's_intrinsic_charge_e": -0.39}, {"ligand": "NH2", "count": 1, "distances_Å": {"Hf–N": 2.035}, "bond_order": 1.04, "relaxed_force_constant_N_per_m": 307, "ligand's_intrinsic_charge_e": -0.36}, {"ligand": "NH2", "count": 1, "distances_Å": {"Hf–N": 2.025}, "bond_order": 1.1, "relaxed_force_constant_N_per_m": 312, "ligand's_intrinsic_charge_e": -0.33}], "angles_degrees": {"MeCp–Hf–N": [112, 137], "N–Hf–N": [111]}, "centre's_charge_e": {"intrinsic": 1.07, "Bader": 1.93}, "centre's_intrinsic_spin_population": 0.97, "dipole_moment_D": 0.41, "highest_filled_level_eV": -4.01, "orbital_gap_eV": 3.03, "zero_point_energy_kJ_per_mol": 419.7, "entropy_at_298_K_J_per_mol_K": 465, "strongest_harmonic_infrared_bands_[cm⁻¹,km/mol]": [[462, 94], [486, 90], [606, 171], [1532, 66], [1547, 64]], "atoms_Å": "Hf 0.000 0.000 0.000; C -2.068 1.215 -0.532; C -1.684 0.717 -1.805; C -1.304 1.537 -2.991; C -1.737 -0.685 -1.741; C -2.170 -1.073 -0.449; C -2.414 0.109 0.287; H -2.164 2.257 -0.269; H -2.194 1.915 -3.500; H -0.695 2.396 -2.705; H -0.741 0.948 -3.716; H -1.459 -1.359 -2.539; H -2.342 -2.084 -0.116; H -2.757 0.164 1.310; N 0.823 0.052 1.860; H 1.475 0.756 2.182; H 0.642 -0.571 2.635; N 1.430 0.122 -1.429; H 1.335 0.186 -2.431; H 2.416 0.146 -1.206"}}, {"species": "NH2", "name": "aminyl radical", "formula": "H2N", "smiles": "[NH2]", "spin": "doublet", "⟨S²⟩_in_ωB97M-V": 0.753}], "run_times": ["search over shapes, conformers and spins, with the learned potential OrbMol-v2, 3 runs (3 to 23 atoms): 13 to 153 s each on 4 vCPUs (AMD EPYC).", "PBE0-D3(BJ) relaxations and vibrations, in the DFT code (23 atoms): 702 s on 16 vCPUs (AMD EPYC).", "single points in four functionals, with PBE0's charges and bond orders, in the DFT code (23 atoms): 139 s on 16 vCPUs (AMD EPYC).", "PBE0-D3(BJ) relaxations and vibrations, in the DFT code (20 atoms): 1,276 s on 8 vCPUs (AMD EPYC).", "single points in four functionals, with PBE0's charges and bond orders, in the DFT code (20 atoms): 308 s on 8 vCPUs (AMD EPYC).", "PBE0-D3(BJ) relaxations and vibrations, in the DFT code (3 atoms): 11 s on 4 vCPUs (AMD EPYC).", "single points in four functionals, with PBE0's charges and bond orders, in the DFT code (3 atoms): 13 s on 4 vCPUs (AMD EPYC).", "PBE0 single points without and with spin–orbit coupling, in the DFT code, 2 runs (20 to 23 atoms): 20 to 171 s each on 8 vCPUs (AMD EPYC).", "CCSD(T) in a triple-zeta basis, and MP2 in a quadruple-zeta one, in the DFT code, 2 runs (20 to 23 atoms): 29 to 67 s each on one H200.", "PBE0 single points without and with spin–orbit coupling, in the DFT code (3 atoms): 6 s on 4 vCPUs (AMD EPYC).", "CCSD(T) in a triple-zeta basis, and MP2 in a quadruple-zeta one, in the DFT code (3 atoms): 6 s on 4 vCPUs (AMD EPYC).", "PBE0-D3(BJ) single points of the two unrelaxed fragments, in the DFT code (20 atoms): 34 s on 8 vCPUs (AMD EPYC)."]}